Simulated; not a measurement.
{"formula": "CaMgGe2O6", "space_group": "C2/c", "property": "Seebeck coefficient against doping and temperature", "of": {"carriers": "holes"}, "method": {"name": "Boltzmann equation at a constant relaxation time, on r²SCAN's bands with spin–orbit coupling", "program": "The DFT code and BoltzTraP2 26.3.1", "known_error": "In our only tests with gaps over 1 eV in r²SCAN, on three oxides and TiCoSb, whose gaps reach 2.2 eV, it fell short of all 14 measured coefficients, typically by a third."}, "notes": ["BoltzTraP2 interpolated the bands from 214 k-points that symmetry leaves distinct, and misses further points near the edges by about 2 meV.", "Each mass is that of one parabolic band with as many holes and the same conductivity or Seebeck coefficient.", "The values without an axis are for grains of all orientations side by side. In so low a symmetry the axes are the conductivity's principal ones, which are found anew at each doping and temperature.", "While one sign of carrier conducts, the coefficient depends on how the relaxation time changes with energy, and not on its length. The second set of values has scattering in proportion to the density of states, which in doped crystals missed measurements by more, nearly always falling short, and sometimes had the wrong sign.", "The highest power factor is sought among the dopings of 10¹⁷ to 10²¹ per cm³ that give the coefficient the carriers' own sign, and leave the Fermi level within 0.5 eV of the gap.", "Doping only moves the Fermi level in the static crystal's bands, which is crude at 10²¹ per cm³. Phonon drag and polarons are left out, and whether the crystal can be so doped or so heated isn't calculated.", "The remaining notes are on the crystal's structure and ground state.", "A crystal with this formula and space group has been made, but this one began from another, predicted structure, and needn't have the same arrangement of atoms.", "The gap in r²SCAN is typically 20 to 30% too narrow, by our tests."], "structure": {"cell": {"a": 9.822, "b": 9.624, "c": 5.257, "beta": 99.75}, "sites": [["Ca", "4e", 0, 0.0988, 0.25], ["Mg", "4e", 0, 0.7221, 0.25], ["Ge", "8f", 0.1973, 0.4098, 0.2764], ["O", "8f", 0.1113, 0.2781, 0.1023], ["O", "8f", 0.1238, 0.1036, 0.6614], ["O", "8f", 0.1467, 0.4329, 0.5918]], "relaxed_in": "r²SCAN", "starting_structure": "a calculated one from the Alexandria database"}, "values": {"net_doping_per_cm3": [1e+18, 1e+19, 1e+20, 1e+21], "seebeck_coefficient_microvolt_per_K": {"300 K": [664, 466, 273, 115], "600 K": [748, 550, 352, 159], "900 K": [778, 580, 381, 182]}, "seebeck_coefficient_with_scattering_by_density_of_states_microvolt_per_K": {"300 K": [593, 396, 206, 62], "600 K": [690, 491, 295, 115], "900 K": [738, 540, 342, 151]}, "seebeck_coefficient_by_axis_microvolt_per_K": {"best conducting": {"300 K": [671, 473, 281, 123], "600 K": [755, 557, 359, 165], "900 K": [783, 585, 386, 186]}, "second": {"300 K": [631, 433, 238, 96], "600 K": [700, 502, 304, 139], "900 K": [766, 567, 369, 173]}, "third": {"300 K": [654, 456, 262, 67], "600 K": [729, 530, 333, 110], "900 K": [734, 536, 337, 138]}}, "conductivity_over_relaxation_time_1e18_per_ohm_m_s": {"300 K": [0.011, 0.11, 1.1, 10], "600 K": [0.0094, 0.093, 0.93, 8.5], "900 K": [0.0075, 0.075, 0.74, 6.8]}, "conductivity_over_relaxation_time_by_axis_1e18_per_ohm_m_s": {"best conducting": {"300 K": [0.025, 0.25, 2.5, 25], "600 K": [0.023, 0.23, 2.3, 21], "900 K": [0.019, 0.19, 1.9, 17]}, "second": {"300 K": [0.0044, 0.044, 0.42, 2.9], "600 K": [0.0026, 0.026, 0.25, 2.1], "900 K": [0.0019, 0.019, 0.19, 1.6]}, "third": {"300 K": [0.0034, 0.034, 0.34, 2.8], "600 K": [0.0025, 0.025, 0.25, 1.9], "900 K": [0.0017, 0.017, 0.16, 1.3]}}, "fermi_level_below_the_valence_band_top_eV": {"300 K": [-0.13, -0.07, -0.01, 0.09], "600 K": [-0.33, -0.21, -0.09, 0.05], "900 K": [-0.55, -0.37, -0.19, 0.01]}, "conductivity_mass_in_electron_masses": {"300 K": [2.5, 2.5, 2.6, 2.8], "600 K": [3.0, 3.0, 3.0, 3.3], "900 K": [3.8, 3.8, 3.8, 4.2]}, "seebeck_mass_in_electron_masses": {"300 K": [3.7, 3.7, 3.8, 4.3], "600 K": [3.6, 3.6, 3.6, 3.3], "900 K": [3.0, 3.0, 3.0, 2.7]}, "highest_power_factor_over_relaxation_time_1e10_W_per_m_K2_s": {"300 K": 14, "600 K": 22, "900 K": 23}, "doping_at_that_power_factor_per_cm3": {"300 K": 9e+20, "600 K": 8e+20, "900 K": 9e+20}, "seebeck_coefficient_at_that_power_factor_microvolt_per_K": {"300 K": 122, "600 K": 178, "900 K": 192}, "gap_of_these_bands_eV": 3.43}, "ground_state": {"method": "r²SCAN", "program": "dft", "energy_above_hull_meV_per_atom": 70, "magnetic_order": "none"}, "notes_on_the_results": {"notes": ["The bands have a gap of 3.43 eV, against a gap of 3.43 eV without spin–orbit coupling.", "Within 0.3 eV of their top, the valence bands have maxima at the zone-boundary point k = (1, 0, 0) (one valley). Here k is in the reciprocal axes of the conventional cell. Valleys with a barrier of under 15 meV between them count as one.", "The remaining notes are on the crystal's structure and ground state.", "The crystal lies 70 meV per atom above another structure of this formula, one from OQMD in space group C2/c too but with its atoms arranged differently."]}, "run_times": {"this_property": ["r²SCAN+SOC single point with band energies, 3 runs (20 atoms, 40 k-points): from 18 s (bands at 40 k-points) to 55 s (bands at 159 k-points) on 16 vCPUs (AMD EPYC), summing to 95 s.", "BoltzTraP2, band interpolation and Boltzmann transport (20 atoms, 10 bands, 214 irreducible k-points): 4 s on 4 vCPUs (AMD EPYC).", "BoltzTraP2, band interpolation and search for valleys (20 atoms, 10 bands, 214 irreducible k-points): 2 s on 4 vCPUs (Intel Xeon).", "Together these used 26 vCPU-minutes."]}}